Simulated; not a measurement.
{"guest": "In", "face": "NiSi(111)", "about": "In in place of Si, from the face inwards. That bears on whether it gathers at the face of a growing film of NiSi, or is buried in it. The face was cut from the crystal with a = 5.16, b = 3.36, c = 5.60 Å, with Ni and Si outermost.", "method": "Plane-wave PAW DFT in VASP 6.6.1, with its usual datasets at 450 eV. rev-vdW-DF2 made the structures, from the proposals of the learned potential PET-MAD. RPBE, BEEF-vdW and r²SCAN+rVV10 are single points on those, with all lengths scaled to each one's own lattice. The face is an ideal one, in a small cell with no other defect, and energies are electronic unless they say otherwise. The slab is Ni36Si40, 10.7 Å thick with its lowest 26 atoms held, in a cell of 0.77 nm² by 24.3 Å. Its k-mesh is 2×3 shifted for structures and 4×5 shifted for energies, which are extrapolated from a Gaussian smearing of 0.2 eV, and have a dipole correction. The slab's runs have no spin, and each state was tested for a magnet from one start in rev-vdW-DF2. As the clean slab relaxed, an atom moved by 0.33 Å from the ideal cut. Against rev-vdW-DF2's, lengths are +1.0% in RPBE, +0.5% in BEEF-vdW, -0.8% in r²SCAN+rVV10. The guest is counted from InH3 less 3/2 H2, in the gas, and the atom that it replaces from solid Si, which needn't be in equilibrium with this compound.", "search": "One Si atom was replaced in each of 4 of its planes. At each site, PET-MAD relaxed 32 starts up to 1.5 Å off the site, and DFT the lowest one or two that stayed within 2.4 Å of it and left the other atoms on theirs. Any structure in which whole planes of the film had slid was set aside, even if lower, since these values are for the unfaulted film. The guest may be lower between the atoms, on top of the face, or where a neighbour has filled the site, none of which is sought here, and nor is any barrier.", "known_errors": ["Our check against measurements, mostly quoted ones, had only lone atoms in pure metals, with no halogen and only two on a lattice site. It added the interstitials' zero-point energies. For the deepest H's energy against the enthalpy of solution in the bulk, in 14 cases (H), rev-vdW-DF2 was off by a mean 0.11 eV (24% of their mean size), and by 21% in the changes between them, which met our mark. The first figure is 42% in RPBE, 52% in BEEF-vdW and 23% in r²SCAN+rVV10. For the face's state against the deepest, beside the enthalpy of segregation, in 15 cases (C, S, Si and H), rev-vdW-DF2 was off by a mean 0.29 eV (23% of their mean size), and by 56% in the changes between them, which missed our mark. The first figure is 25% in RPBE, 25% in BEEF-vdW and 30% in r²SCAN+rVV10. Those on a lattice site were off by 0.70 eV (50%) and 0.75 eV (79%), against measurements that we had marked beforehand as weak.", "In random samples, the differences between a case's states and tops moved by a mean 0.01 eV (1% of their mean size) and at most 0.10 eV, in 174 cases, with two more k-points each way in rev-vdW-DF2. Lone atoms' formation energies then moved by a mean 0.01 eV (1% of their mean size) and at most 0.14 eV, in 171 cases. The Bader charges' grid wasn't tested.", "Our DFT code, a second code with its own datasets, differed on the energies between states and tops by a mean 0.02 eV (1% of their mean size) and at most 0.14 eV, in 122 cases, and in r²SCAN+rVV10 by a mean 0.02 eV (1% of their mean size) and at most 0.15 eV, in 122 cases. It didn't repeat the formation energies.", "On lattice sites, a larger slab moved those differences in rev-vdW-DF2 by a mean 0.11 eV (13% of their mean size) and at most 0.53 eV, in 18 cases, and the formation energies by a mean 0.09 eV (5% of their mean size) and at most 0.59 eV, in 20 cases.", "Between the atoms, a larger slab moved those differences in rev-vdW-DF2 by a mean 0.08 eV (4% of their mean size) and at most 0.37 eV, in 9 cases, and the formation energies by a mean 0.05 eV (4% of their mean size) and at most 0.20 eV, in 9 cases.", "With three times the starts, on the same potential, 1 of 119 states and 1 of 15 tops were new or over 0.05 eV lower."], "sites": [{"site_under_the_outermost_atoms_Å": 0.0, "the_guest_lies": "in the site", "formation_energy_eV": {"rev-vdW-DF2": -2.06, "RPBE": -1.66, "BEEF-vdW": -2.06, "r²SCAN+rVV10": -1.98, "range": "0.40 eV, 21% of their mean size", "signs": "agree"}, "energy_over_that_at_4.9_Å_eV": {"rev-vdW-DF2": -1.25, "RPBE": -1.28, "BEEF-vdW": -1.35, "r²SCAN+rVV10": -1.21, "range": "0.14 eV, 11% of their mean size", "signs": "agree"}, "in_rev-vdW-DF2": {"move_off_the_site_Å": 0.67, "height_over_the_clean_face's_outermost_atoms_Å": 0.61, "nearest_neighbours_Å": {"Ni": [2.68, 2.68, 2.72, 2.79], "Si": [2.93, 3.21]}, "bader_charge_e": 0.38, "largest_move_of_a_film_atom_Å": 0.1, "it_and_its_neighbours_Å": "In 0.00 0.00 0.61; Ni -2.53 -0.03 -0.27; Ni 0.82 -2.30 -0.50; Ni 1.81 0.01 -1.42; Ni -0.58 1.38 -1.74; Si -1.54 -2.17 -0.61; Si 0.23 3.06 -0.30"}}, {"site_under_the_outermost_atoms_Å": 0.3, "the_guest_lies": "in the site", "formation_energy_eV": {"rev-vdW-DF2": -2.08, "RPBE": -1.7, "BEEF-vdW": -2.07, "r²SCAN+rVV10": -2.09, "range": "0.39 eV, 20% of their mean size", "signs": "agree"}, "energy_over_that_at_4.9_Å_eV": {"rev-vdW-DF2": -1.27, "RPBE": -1.32, "BEEF-vdW": -1.37, "r²SCAN+rVV10": -1.32, "range": "0.10 eV, 8% of their mean size", "signs": "agree"}, "in_rev-vdW-DF2": {"move_off_the_site_Å": 0.54, "height_over_the_clean_face's_outermost_atoms_Å": 0.21, "nearest_neighbours_Å": {"Ni": [2.52, 2.59, 2.71, 2.94], "Si": [2.71]}, "bader_charge_e": 0.4, "largest_move_of_a_film_atom_Å": 0.2, "it_and_its_neighbours_Å": "In 0.00 0.00 0.21; Ni 2.30 0.93 -0.23; Ni 0.09 2.49 -0.48; Si -2.57 -0.70 -0.28; Ni -0.90 -1.66 -1.74; Ni 0.09 0.72 -2.64"}}, {"site_under_the_outermost_atoms_Å": 2.5, "the_guest_lies": "in the site", "formation_energy_eV": {"rev-vdW-DF2": -0.82, "RPBE": -0.39, "BEEF-vdW": -0.71, "r²SCAN+rVV10": -0.76, "range": "0.43 eV, 64% of their mean size", "signs": "agree"}, "energy_over_that_at_4.9_Å_eV": {"rev-vdW-DF2": -0.01, "RPBE": -0.01, "BEEF-vdW": -0.01, "r²SCAN+rVV10": 0.01, "range": "0.02 eV, of values near zero", "signs": "too near zero to tell"}, "in_rev-vdW-DF2": {"move_off_the_site_Å": 0.22, "height_over_the_clean_face's_outermost_atoms_Å": -2.28, "nearest_neighbours_Å": {"Ni": [2.49, 2.52, 2.53, 2.55, 2.55, 2.59], "Si": [2.8, 2.88]}, "bader_charge_e": 0.52, "largest_move_of_a_film_atom_Å": 0.47, "it_and_its_neighbours_Å": "In 0.00 0.00 -2.28; Ni -0.27 0.11 0.19; Ni 1.82 0.04 -4.03; Ni -2.49 0.01 -2.71; Ni 1.78 1.67 -1.54; Ni -0.61 1.45 -4.29; Ni 0.80 -2.37 -2.95; Si -1.51 -2.19 -3.16; Si 0.64 -2.13 -0.45"}}, {"site_under_the_outermost_atoms_Å": 4.9, "the_guest_lies": "in the site", "formation_energy_eV": {"rev-vdW-DF2": -0.81, "RPBE": -0.38, "BEEF-vdW": -0.7, "r²SCAN+rVV10": -0.76, "range": "0.43 eV, 65% of their mean size", "signs": "agree"}, "in_rev-vdW-DF2": {"move_off_the_site_Å": 0.16, "height_over_the_clean_face's_outermost_atoms_Å": -4.8, "nearest_neighbours_Å": {"Ni": [2.5, 2.5, 2.5, 2.52, 2.52, 2.58], "Si": [2.78, 2.81]}, "bader_charge_e": 0.51, "largest_move_of_a_film_atom_Å": 0.34, "it_and_its_neighbours_Å": "In 0.00 0.00 -4.80; Ni -0.06 0.18 -2.31; Ni 1.82 0.03 -6.51; Ni -2.47 0.00 -5.18; Ni 1.76 1.64 -4.07; Ni -0.60 1.43 -6.78; Ni 0.82 -2.35 -5.47; Si 0.70 -2.06 -3.07; Si -1.53 -2.17 -5.71"}}], "run_times": ["rev-vdW-DF2 single points on a crystal at several volumes in VASP, 2 runs (2 to 8 atoms): 395 to 1,259 s each on 16 vCPUs (AMD EPYC).", "RPBE single points on a crystal at several volumes in VASP, 2 runs (2 to 8 atoms): 23 to 200 s each on 16 vCPUs (AMD EPYC).", "BEEF-vdW single points on a crystal at several volumes in VASP, 2 runs (2 to 8 atoms): 395 to 592 s each on 16 vCPUs (AMD EPYC).", "r²SCAN+rVV10 single points on a crystal at several volumes in VASP, 2 runs (2 to 8 atoms): 367 to 719 s each on 16 vCPUs (AMD EPYC).", "a search with the learned potential PET-MAD, 5 runs (76 atoms): 42 to 96 s each on 16 vCPUs (AMD EPYC).", "rev-vdW-DF2 relaxation of a slab in VASP, with the learned potential PET-MAD choosing the steps, 6 runs (76 atoms): 465 to 814 s each on 16 vCPUs (AMD EPYC, Intel Xeon).", "rev-vdW-DF2 single point on a slab in VASP, with Bader's charges by critic2, 5 runs (76 atoms): 569 to 939 s each on 16 vCPUs (AMD EPYC, Intel Xeon).", "RPBE, BEEF-vdW and r²SCAN+rVV10 single points on a slab in VASP, 5 runs (76 atoms): 3,671 to 6,353 s each on 16 vCPUs (AMD EPYC).", "rev-vdW-DF2 test for spin in VASP, 5 runs (76 atoms): 3,535 to 6,473 s each on 16 vCPUs (AMD EPYC).", "rev-vdW-DF2 relaxation of a molecule, and its single points in four functionals, in VASP, 2 runs (2 to 4 atoms): 132 to 344 s each on 16 vCPUs (AMD EPYC)."]}